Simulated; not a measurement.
{"film": "amorphous Ga–Zn oxide (Ga:Zn = 2:1)", "defect": "one H in an oxygen vacancy", "method": "Plane-wave PAW DFT in VASP 6.6.1, with the potentials In_d, Ga_d_GW, Zn, O and H, at 450 eV, in a periodic amorphous cell of about 72 metal atoms, made self-consistent at the one k-point (¼, ¼, ¼). Each run begins with a rough one in PBEsol, which in a charged cell gives a BRMIX warning, as it starts from neutral atoms. Every run is a single point at a structure that r²SCAN relaxed in our DFT code, in a cell that a learned potential had quenched. A defect's structure is a minimum from a search about one site. It needn't be the lowest there, nor its charge the stable one. The cell has one defect for about 100 O, and a uniform background cancels any charge. Its O are matched to the perfect film's by the least movement, which also names any vacant site, and a distance from the defect is from the nearest of that site and its H. r²SCAN and LAK are meta-GGAs, and HSE06 is a screened hybrid. A shift is a core electron's binding energy, as XPS sees it, less its element's mean in the perfect cell. An initial-state shift has no hole, and is that of the depth of r²SCAN's 1s level, for the metals too. A shift with the hole comes from the cost in total energy of taking an electron from one atom's O 1s, In 3d, Ga 2p or Zn 2p shell and out of the cell, while the valence electrons relax, without spin, and the atoms and the other core electrons are held. That cost less the 1s level's depth is set against its mean over eight O, or two atoms of that metal, drawn at random from the perfect cell, and the difference is added to the initial-state shift. A defect's cell is aligned with the perfect one on the levels of the half of the atoms that lie furthest from the defect. The atoms described are any hydroxyl's O, the nearest metal to any H on metal and, where electrons are trapped, the nearby metal or pair of metals whose spheres gain most s electrons in r²SCAN. Beside an H, those must also match the metals that hold the electrons in our DFT code. If that leaves no O or no metal, the most changed one is added, which is that within 4 Å whose 1s level the defect moves most, up or down. In, Ga and Zn count as bonded to O within 2.65, 2.35 and 2.5 Å, and to H within 2.45, 2.2 and 2.25, and H to O within 1.3.", "film's_making": "The film is modelled by 8 cubic, periodic and stoichiometric cells of 168 atoms, with no surface and no hydrogen of their own. A learned potential cooled each from a melt, at 10 K/ps from 1,900 to 700 K, at no pressure. r²SCAN relaxed the cells to zero pressure, though a cube keeps a shear stress of about 1 GPa, and aged them: it put a vacancy (neutral, and +2) or a proton at each O, or a hydride beside each metal atom, relaxed, undid that and relaxed again, and kept any form that was over 0.04 eV lower with no O–O or metal–metal bond. A wider search can still find lower ones. A sputtered or ALD film isn't made so, and its structure may differ.", "known_errors": "An initial-state shift can have the wrong sign beside a defect: in our first 450 or so defects, r²SCAN's hole added 0.4 to 1.0 eV at a hydroxyl, and took 0.3 to 1.0 eV from a metal with trapped electrons, 0.2 ± 0.1 from a hydride's metal and 0.1 ± 0.2 from an O beside a vacancy. Beside a charged defect that was alone, with no free carriers, the shifts would be roughly 0.2 eV higher for each positive charge and lower for each negative one, which can be 100% of them, and that isn't added. The few drawn atoms leave the zero of the shifts with a hole unsure by about 0.04 eV, or 8% of a shift of 0.5 eV. In five defects' cells, a cutoff of 600 eV or four k-points moved r²SCAN's shifts by at most 0.01 eV, or 2% of their mean size. Between gases, such shifts were within about 5% of those of PySCF with all electrons, though each metal had only two or three gases. No larger cell was tried, and no second code has repeated a film.", "lab_check": "Against hydroxyls' measured O 1s shifts in eight crystalline hydroxides and oxyhydroxides, r²SCAN's were 14% (0.16 eV) off on average, mostly too small, which passes our bar of 25%. LAK's and HSE06's were 12% off. In amorphous InGaZnO₄, ZnGa₂O₄ and ZnAl₂O₄, seven separations of O 1s from a metal's line, less the same in that metal's own oxide, were 92% (0.23 eV) off in r²SCAN, which misses that bar, though the sources themselves scatter by 0.1 to 0.3 eV. The shifts of metal–metal bonds in GaSe and InSe had the right sign and were 33% too small, but are too few for a test. No shift at a vacancy or a hydride was checked.", "series": "XPS shifts: single H atoms in oxygen vacancies in amorphous Ga–Zn oxide (Ga:Zn = 2:1)", "cell": {"name": "cell 1, site 114", "atoms_with_no_defect": "Ga48 Zn24 O96", "side_Å": 12.83, "film's_density_g/cm³": 5.08}, "charge": "−1", "hydrogen_is": "H on metal", "metals_about_the_vacant_site_in_the_perfect_film": "Ga3", "atoms_within_4_Å_of_the_defect_or_described_below,_by_their_numbers_in_this_cell,_xyz_in_Å": "the vacant site: 2.52 0.41 0.59; H 167: 0.00 0.00 0.00; Ga 32: 3.50 0.17 1.60; Ga 20: 0.82 -1.02 0.82; Ga 45: 2.47 1.85 0.00; O 86: 2.37 -1.38 1.90; O 147: 1.29 -2.13 -0.67; O 139: 0.17 0.06 2.58; O 84: 0.75 2.39 0.95; O 159: 4.08 1.38 -1.39; O 109: 1.52 1.75 -1.73; O 108: 3.83 0.94 3.25; O 102: -0.44 -2.51 1.62; O 133: 5.31 -0.56 1.55; O 149: 3.12 3.60 0.35; Ga 30: 0.25 1.90 2.67; Ga 47: -1.05 -1.22 2.93; Ga 37: -0.55 3.35 0.09; O 136: 4.48 -1.94 -0.90; Zn 58: 2.83 -2.05 -1.80; Ga 4: 0.04 -3.21 -1.35; O 165: -1.04 3.00 -1.61; Ga 33: 2.95 1.29 -2.83; Ga 35: 0.18 2.39 -2.87; O 119: -2.08 3.00 0.99; O 158: -1.79 -3.16 -1.17; O 91: 6.02 2.07 0.47; O 161: 2.77 -0.57 -3.17; O 112: 1.59 2.61 3.72", "about_this_form": ["Its H is bonded as at charge +1, and metals nearby trap the two further electrons. Except in Ga-rich films with no In, such forms nearly always lie over their site's form at +1 in HSE06, even with the Fermi level at the conduction edge."], "atoms": [{"line": "O 1s of atom 139", "is": "the most changed O within 4 Å", "neighbours_(and_how_many_O_each_metal_has)": "Ga at 1.81 Å (4 O), Ga at 1.85 Å (4 O), Ga at 2.17 Å (4 O)", "from_the_defect_Å": 2.59, "in_the_perfect_film": "Ga at 1.86 Å (4 O), Ga at 1.88 Å (4 O), Ga at 1.92 Å (4 O)", "moved_from_there_Å": 0.47, "initial-state_shift_in_r²SCAN_eV": -0.17, "of_which_the_change_from_the_perfect_film_eV": -1.1, "shift_with_the_hole_eV": {"r²SCAN": -0.2, "LAK": -0.17, "HSE06": -0.18}}, {"line": "Ga 2p of atom 20", "is": "the nearest metal to an H on metal", "neighbours": "O at 1.91, 1.92, 2.11 and 2.17 Å; H at 1.54 Å; nearest metal Ga at 2.83 Å", "from_the_defect_Å": 1.54, "in_the_perfect_film": "O at 1.83, 1.87, 1.88 and 1.90 Å; nearest metal Ga at 2.77 Å", "moved_from_there_Å": 0.44, "initial-state_shift_in_r²SCAN_eV": 0.2, "of_which_the_change_from_the_perfect_film_eV": -0.55, "shift_with_the_hole_eV": {"r²SCAN": 0.01, "LAK": 0.08, "HSE06": 0.0}}, {"line": "Ga 2p of atom 32", "is": "a metal with a share of the trapped electrons", "neighbours": "O at 1.86, 1.94 and 1.95 Å; nearest metal Ga at 2.53 Å", "from_the_defect_Å": 1.42, "in_the_perfect_film": "O at 1.79, 1.84, 1.84 and 1.91 Å; nearest metal Ga at 2.77 Å", "moved_from_there_Å": 0.5, "s_electrons_gained_in_r²SCAN": 0.1, "initial-state_shift_in_r²SCAN_eV": -0.06, "of_which_the_change_from_the_perfect_film_eV": -0.28, "shift_with_the_hole_eV": {"r²SCAN": -0.5, "LAK": -0.49, "HSE06": -0.53}}, {"line": "Ga 2p of atom 45", "is": "a metal with a share of the trapped electrons", "neighbours": "O at 1.90, 1.98, 2.03 and 2.18 Å; nearest metal Ga at 2.53 Å", "from_the_defect_Å": 1.55, "in_the_perfect_film": "O at 1.86, 1.86, 1.90, 2.00 and 2.04 Å; nearest metal Ga at 2.83 Å", "moved_from_there_Å": 0.37, "s_electrons_gained_in_r²SCAN": 0.09, "initial-state_shift_in_r²SCAN_eV": 0.01, "of_which_the_change_from_the_perfect_film_eV": 0.04, "shift_with_the_hole_eV": {"r²SCAN": -0.43, "LAK": -0.41, "HSE06": -0.46}}], "other_atoms_within_4_Å": {"columns": "the atom (and its neighbours), its distance from the defect in Å, its initial-state shift in r²SCAN, and the change in that from the perfect film, in eV", "rows": ["O 86 (Ga3) 2.22 0.30 -0.34", "O 147 (Ga2Zn) 2.58 -0.22 -0.92", "O 84 (Ga3) 2.68 -0.20 -0.18", "O 159 (Ga3) 2.70 -0.73 -0.20", "O 109 (Ga3) 2.86 -0.21 -0.11", "O 108 (Ga2Zn) 3.01 -0.79 -0.27", "O 102 (Ga3Zn, was Ga2Zn) 3.02 1.16 0.28", "O 133 (Ga3) 3.10 0.18 -0.39", "O 149 (Ga2Zn) 3.24 -0.23 -0.23", "Ga 30 (4 O) 3.29 -0.24 -0.41", "Ga 47 (4 O) 3.34 0.06 -0.19", "Ga 37 (4 O) 3.39 -0.14 -0.03", "O 136 (GaZn2) 3.40 -0.77 -0.17", "Zn 58 (4 O) 3.45 -0.28 -0.36", "Ga 4 (4 O) 3.49 -0.10 -0.31", "O 165 (Ga2Zn) 3.56 -0.31 0.02", "Ga 33 (4 O) 3.56 -0.30 -0.12", "Ga 35 (4 O) 3.74 -0.43 0.07", "O 119 (Ga2Zn) 3.78 -0.37 -0.04", "O 158 (Ga2Zn2) 3.81 -0.59 -0.17", "O 91 (Ga2Zn) 3.87 -0.05 -0.17", "O 161 (Ga2Zn) 3.89 0.01 -0.11", "O 112 (Ga2Zn) 3.94 -0.66 -0.23"]}, "initial-state_shifts_in_r²SCAN_of_the_cell's_95_O": {"mean_change_from_the_perfect_film_of_the_17_within_4_Å_eV": -0.25, "greatest_eV": {"here": 1.16, "at_the_same_sites_in_the_perfect_film": 0.99}, "number_over_+0.8_eV": {"here": 3, "at_the_same_sites_in_the_perfect_film": 5}}, "rough_addition_to_the_shifts_beside_the_defect_if_it_were_alone,_with_no_background_or_free_carriers,_as_a_point_charge_in_the_film's_calculated_static_permittivity_eV": -0.25, "mean_seconds_for_one_hole_on_16_vCPUs,_with_the_last_two_starting_from_r²SCAN's_orbitals": {"the start in PBEsol": 224, "r²SCAN": 258, "LAK": 290, "HSE06": 2470}, "run_times": ["r²SCAN ground state, with core levels and field gradients, in VASP, 2 runs (168 atoms): 550 to 887 s each on 16 vCPUs (AMD EPYC, Intel Xeon).", "single points with a core hole in r²SCAN, then LAK, then HSE06, in VASP, 4 runs (168 atoms): 2,554 to 3,573 s each on 16 vCPUs (AMD EPYC, Intel Xeon).", "LAK ground state, with core levels and field gradients, in VASP (168 atoms): 827 s on 16 vCPUs (Intel Xeon).", "HSE06 ground state, with core levels and field gradients, in VASP (168 atoms): 2,876 s on 16 vCPUs (Intel Xeon)."]}